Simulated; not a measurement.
{"material": "amorphous Sn₆₅Zn₁₉In₁₆ oxide", "family": "amorphous oxide semiconductors", "design": {"base": "Sn", "second": "Zn", "second_percent": 19, "third": "In", "third_percent": 16, "fourth": null, "fourth_percent": 0}, "nominal_atomic_percent": {"In": 5.86, "O": 63.37, "Sn": 23.81, "Zn": 6.96}, "method": "One cell of this glass, which learned potentials quenched from the melt and DFT then relaxed. One cell's values scatter about the glass's. Springs kept the hot anions from pairing. So fast a quench leaves more disorder than a real glass has, and the composition may really crystallise or unmix. VASP then calculated the cells in r²SCAN+rVV10 at one k-point, without spin. A cell counts as relaxed if no force is over 0.15 eV/Å. A learned potential proposes how the ions follow a strain or a field, and directions in which it slides are pinned. That can leave one cell's modulus a fifth too high. The moduli are Voigt's averages, an upper bound. Neighbours are counted within 1.32 times the cation's usual distance to its three nearest anions, and their means are over the cations. The mean bond length averages each kind of bond's median. The formation energy is from the elements' crystals and molecules, whose runs had their own cutoff and k-meshes, with no correction. The electrons' responses are plain r²SCAN's. The spectrum is of independent electrons on a finer mesh, with the empty bands raised by HSE06's shift. Tauc's line is fitted where α is 30,000 to 200,000 per cm, and no gap is given where it ends well below the cells' lowest transitions. The index is at 633 nm, from ε∞ in a finite field, with that spectrum's dispersion.", "check_against_measurements": {"summary": "Against measurements on dense films and bulk glasses of oxides and oxynitrides, this method's mean error, and its root-mean-square error in a change, were: density 1% low and 5% (45 cases); Young's modulus 18% low and 21% (29 cases); index 1% high and 3% (34 cases); dielectric constant κ 3% low and 37% (76 cases); Tauc gap 13% low and 23% (31 cases, and 1 with no value). Over amorphous materials of all sorts, they were 1% high and 2% for 50 bond lengths, and 1% high and 13% for 53 coordination numbers. No formation energy or thermal conductivity was compared.", "properties": {"density": {"bar": "met", "least_change_taken_as_resolved": "12%"}, "Young's modulus": {"bar": "missed, with an error in a change of 21% (23% among films), against a bar of 11% and 64% for predicting no change", "least_change_taken_as_resolved": "26%"}, "refractive index": {"bar": "missed, with an error in a change of 4.1% among films, against a bar of 3.5% and 19% for predicting no change", "least_change_taken_as_resolved": "7%"}, "dielectric constant κ": {"bar": "missed, with an error in a change of 37% (45% among films), against a bar of 15% and 90% for predicting no change", "least_change_taken_as_resolved": "57%"}, "mean bond length": {"bar": "missed, with an error in a change of 2.7% among films, against a bar of 2% and 22% for predicting no change", "least_change_taken_as_resolved": "4%"}, "mean coordination number": {"bar": "missed, with an error in a change of 13% (15% among films), against a bar of 10% and 69% for predicting no change", "least_change_taken_as_resolved": "17%"}}}, "atoms_in_the_cell": {"In": 6, "O": 64, "Sn": 24, "Zn": 7}, "density_g_per_cm3": 6.539, "youngs_modulus_gpa": 127.012, "mean_coordination": 5.703, "mean_bond_length_angstrom": 2.092, "formation_energy_ev_per_atom": -1.734, "bulk_modulus_gpa": 123.691, "shear_modulus_gpa": 47.79, "failures": [], "structure_from_the_learned_potential": {"cubic_cell_side_angstrom": 10.855, "positions_angstrom": {"In": [[2.948, 9.494, 3.521], [8.896, 8.942, 10.092], [0.011, 9.942, 2.173], [7.255, 3.461, 8.096], [1.471, 3.787, 0.172], [7.326, 10.484, 4.074]], "O": [[8.463, 9.745, 5.703], [5.316, 10.383, 10.82], [4.633, 1.689, 9.49], [5.789, 9.843, 5.432], [2.713, 5.784, 1.161], [8.465, 2.441, 1.522], [6.335, 7.117, 5.554], [4.692, 7.646, 10.317], [10.609, 9.136, 6.895], [9.037, 10.724, 2.871], [7.042, 8.584, 3.017], [2.267, 9.055, 7.404], [1.848, 8.88, 1.816], [4.983, 10.156, 8.075], [10.712, 0.567, 0.562], [7.147, 6.06, 2.87], [7.956, 10.728, 10.772], [2.227, 7.501, 9.629], [6.233, 4.861, 0.504], [1.487, 3.532, 7.752], [8.295, 1.574, 4.819], [1.657, 3.506, 2.199], [1.266, 6.473, 7.089], [0.908, 5.357, 9.774], [10.248, 3.346, 10.442], [6.75, 1.191, 7.388], [2.754, 0.398, 5.041], [9.784, 8.453, 1.22], [3.739, 8.011, 4.7], [9.245, 3.944, 3.439], [9.983, 4.82, 6.187], [0.85, 9.434, 4.397], [0.41, 1.054, 3.069], [8.952, 2.566, 7.255], [3.22, 4.069, 9.604], [9.745, 7.149, 9.104], [7.282, 2.214, 9.802], [6.039, 0.226, 2.554], [6.511, 3.384, 3.141], [9.161, 5.589, 1.1], [3.235, 0.615, 2.425], [3.65, 5.038, 6.473], [3.968, 2.122, 6.854], [9.701, 7.037, 3.907], [6.596, 7.291, 8.156], [4.501, 2.502, 1.113], [7.847, 9.868, 8.305], [5.561, 4.844, 8.748], [6.386, 4.204, 6.288], [10.673, 0.978, 6.139], [3.607, 3.132, 3.829], [2.083, 1.806, 10.39], [5.548, 1.798, 4.888], [8.028, 5.052, 9.257], [7.383, 7.745, 0.277], [9.935, 0.854, 8.882], [1.786, 0.704, 7.97], [3.915, 7.018, 7.753], [1.557, 5.887, 4.124], [2.756, 10.094, 10.24], [4.559, 5.534, 3.754], [4.486, 8.308, 2.148], [0.791, 3.205, 4.766], [0.104, 9.272, 9.7]], "Sn": [[5.51, 5.982, 6.984], [2.006, 1.935, 3.677], [5.499, 7.286, 3.734], [3.766, 0.752, 0.354], [9.439, 1.828, 3.209], [8.502, 7.339, 2.171], [5.17, 1.936, 2.911], [8.854, 0.453, 7.067], [3.052, 7.695, 0.723], [7.668, 4.356, 1.879], [2.892, 4.952, 2.952], [10.537, 5.21, 4.361], [6.445, 6.358, 9.953], [6.461, 0.32, 9.33], [10.786, 3.029, 6.603], [2.498, 5.471, 8.312], [9.091, 1.605, 10.629], [5.048, 0.525, 6.364], [9.792, 5.333, 10.009], [1.278, 10.402, 6.223], [2.933, 2.294, 8.493], [0.591, 7.947, 8.297], [3.741, 8.753, 8.796], [0.878, 0.197, 9.719]], "Zn": [[2.65, 6.787, 5.669], [6.133, 9.391, 1.375], [6.959, 8.729, 6.763], [7.255, 3.163, 4.95], [5.132, 3.552, 10.388], [9.986, 8.579, 5.095], [4.482, 3.53, 5.589]]}}, "structure_relaxed_by_dft": {"cubic_cell_side_angstrom": 10.843, "positions_angstrom": {"In": [[2.957, 9.489, 3.516], [8.883, 8.934, 10.078], [0.017, 9.927, 2.176], [7.224, 3.446, 8.089], [1.465, 3.779, 0.175], [7.309, 10.479, 4.066]], "O": [[8.449, 9.738, 5.691], [5.305, 10.359, 10.792], [4.624, 1.683, 9.479], [5.772, 9.823, 5.414], [2.729, 5.775, 1.16], [8.457, 2.439, 1.514], [6.332, 7.102, 5.543], [4.687, 7.627, 10.3], [10.587, 9.141, 6.897], [9.019, 10.707, 2.853], [7.042, 8.578, 3.02], [2.262, 9.045, 7.391], [1.843, 8.86, 1.82], [4.959, 10.151, 8.059], [10.694, 0.565, 0.569], [7.146, 6.051, 2.874], [7.937, 10.71, 10.762], [2.219, 7.486, 9.616], [6.227, 4.86, 0.512], [1.471, 3.53, 7.756], [8.298, 1.575, 4.818], [1.65, 3.499, 2.204], [1.255, 6.465, 7.075], [0.905, 5.356, 9.767], [10.233, 3.33, 10.413], [6.725, 1.189, 7.368], [2.775, 0.403, 5.053], [9.782, 8.442, 1.214], [3.741, 8.004, 4.688], [9.27, 3.939, 3.421], [9.963, 4.821, 6.185], [0.866, 9.424, 4.403], [0.411, 1.052, 3.081], [8.932, 2.565, 7.258], [3.213, 4.065, 9.598], [9.724, 7.138, 9.091], [7.262, 2.207, 9.796], [6.045, 0.235, 2.524], [6.518, 3.373, 3.14], [9.15, 5.588, 1.089], [3.224, 0.612, 2.424], [3.635, 5.032, 6.47], [3.969, 2.134, 6.851], [9.695, 7.032, 3.906], [6.589, 7.285, 8.15], [4.489, 2.506, 1.112], [7.829, 9.859, 8.292], [5.541, 4.839, 8.743], [6.376, 4.204, 6.282], [10.663, 0.979, 6.133], [3.613, 3.128, 3.824], [2.079, 1.8, 10.388], [5.553, 1.78, 4.874], [8.013, 5.043, 9.236], [7.366, 7.743, 0.286], [9.926, 0.842, 8.871], [1.789, 0.702, 7.964], [3.908, 7.016, 7.732], [1.559, 5.889, 4.11], [2.752, 10.072, 10.237], [4.568, 5.523, 3.738], [4.49, 8.297, 2.135], [0.825, 3.211, 4.792], [0.108, 9.258, 9.696]], "Sn": [[5.501, 5.977, 6.975], [2.007, 1.937, 3.685], [5.501, 7.28, 3.722], [3.764, 0.747, 0.355], [9.426, 1.821, 3.198], [8.496, 7.336, 2.172], [5.168, 1.937, 2.903], [8.842, 0.448, 7.057], [3.048, 7.688, 0.719], [7.666, 4.355, 1.878], [2.894, 4.943, 2.948], [10.533, 5.21, 4.364], [6.432, 6.353, 9.945], [6.44, 0.321, 9.309], [10.764, 3.025, 6.604], [2.493, 5.466, 8.302], [9.073, 1.596, 10.614], [5.012, 0.516, 6.342], [9.778, 5.318, 9.991], [1.279, 10.394, 6.223], [2.927, 2.297, 8.486], [0.58, 7.935, 8.287], [3.736, 8.741, 8.781], [0.88, 0.196, 9.718]], "Zn": [[2.647, 6.794, 5.664], [6.152, 9.376, 1.355], [6.95, 8.708, 6.747], [7.257, 3.167, 4.954], [5.122, 3.554, 10.385], [9.973, 8.578, 5.089], [4.482, 3.528, 5.579]]}}, "run_times": ["melt and quench on the learned potential PET-MAD-S 1.6 (with VASP's single points, to correct its pressure), 6 runs (101 atoms): 2,967 to 6,571 s each on 16 vCPUs (AMD EPYC).", "r²SCAN+rVV10 relaxation in VASP, 6 runs (101 atoms): 937 to 2,734 s each on 16 vCPUs (AMD EPYC).", "r²SCAN response to a field in VASP, 4 runs (101 atoms): 2,173 to 3,146 s each on 16 vCPUs (AMD EPYC).", "r²SCAN+rVV10 force constants in VASP, 4 runs (101 atoms): 1,533 to 2,685 s each on 16 vCPUs (AMD EPYC).", "r²SCAN+rVV10 elastic constants in VASP, 6 runs (101 atoms): 2,374 to 4,252 s each on 16 vCPUs (AMD EPYC, Intel Xeon).", "HSE06 levels in VASP, 4 runs (101 atoms): 236 to 452 s each on 16 vCPUs (AMD EPYC, Intel Xeon).", "r²SCAN optical spectrum in VASP, 4 runs (101 atoms): 2,018 to 2,941 s each on 16 vCPUs (AMD EPYC)."]}